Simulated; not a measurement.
{"layers_of": "NH", "formula": "HN", "series": "Only the coverage changes.", "face": "ε-TaN(10-11)", "about": "Part of a network of reactions for the thermal atomic layer deposition of TaN on itself. The slab was cut from the crystal at rev-vdW-DF2's lattice (a = 5.210, c = 2.913 Å), and is 9.2 Å thick, with its lowest 58% of atoms held and N outermost. In rev-vdW-DF2 it had the lowest surface energy of 12 endings with the film's own formula, of 4 low-index faces that aren't polar, each in its smallest cell. In rev-vdW-DF2's tests of this slab with Cl, CO and an adatom, a finer k-mesh than the energies' moved an energy of adsorption by up to 0.02 eV (0.7%), a wider cell (where the site was the same) by 0.006 eV (0.3%), and more held layers by 0.03 eV (1.1%), where the percentages are of those energies' mean size. Vibrations are taken on a rigid slab, so by the reduced mass the stretch of a bond to one of its N, other than H's, can be a quarter or more too low. The film is taken to be this form of the crystal, though it may grow in another, or be amorphous.", "method": "Plane-wave PAW DFT in our DFT code. rev-vdW-DF2 made the structures and vibrations, from starts that learned potentials proposed, and r²SCAN+rVV10, optB88-vdW and RPBE are single points on those structures. optB88-vdW is close kin to rev-vdW-DF2, so their agreement shows little. RPBE has no dispersion, so it binds large fragments too weakly, to the slab and to each other. A star marks what is adsorbed. Energies are electronic, with no zero-point energy unless they say so. PET-MAD ran with D3 dispersion. The slab is Ta48N48, with its lowest 56 atoms held, in a cell of 1.12 nm² by 25 Å, with a dipole correction. Its k-mesh is 2×2 shifted for structures and 3×3 shifted for energies, which are extrapolated from a Gaussian smearing of 0.2 eV. Each energy had a search for lower electronic states. rev-vdW-DF2's also tested for a magnet, and the other methods have spin only where it found one. Each layer is the lowest that was found with every copy whole and touching the slab, and with no atom of the slab over about 1.8 Å from its site. It has to repeat with the cell, so an order that doesn't fit is missed. Copies may not come within bonding distance, of about 1.25 single bonds, except by metal, Si or B atoms, or as bare P. Nothing here tests a layer against breaking up, or against a compound of the film.", "known_errors": ["Against 9 binding energies of H, O and small molecules on Ru, Rh and Ir, derived from measurements, the mean absolute error was 0.33 eV (29% of the mean size) in rev-vdW-DF2, 0.49 (43%) in r²SCAN+rVV10, 0.33 (29%) in optB88-vdW and 0.29 (25%) in RPBE. In rev-vdW-DF2, all of them were too strong. RPBE's error is mostly that of NH₃ and two alkanes, which it binds too weakly or not at all. In rev-vdW-DF2, 7 differences between them of over 0.2 eV (0.61 on average) were 25% off, and 100% had the right sign. So rev-vdW-DF2 missed our pass mark (0.2 eV and 25%, with differences under 50% off and 85% right in sign). Trends between faces are barely tested. No measured case had a halogen, a precursor or a large ligand, or was on Mo or a compound.", "Against the 7 densest layers seen in vacuum on Ru and Rh, the mean absolute error was 0.10 of a layer (17% of the mean size) in rev-vdW-DF2, 0.14 (23%) in r²SCAN+rVV10, 0.10 (17%) in optB88-vdW and 0.08 (14%) in RPBE. Ours end where one more molecule binds by under 30 kT, partly at assumed temperatures, and Cl's and Br's were 56% and 31% too dense in rev-vdW-DF2, though slow sticking may limit the measured ones. Against 2 measured falls of binding with coverage on Ru, the mean absolute error was 0.18 eV (41% of the mean size) in rev-vdW-DF2, 0.15 (34%) in r²SCAN+rVV10, 0.18 (40%) in optB88-vdW and 0.07 (16%) in RPBE. So rev-vdW-DF2 met our pass mark (20% in the layers, and 0.2 eV and 50% in the falls). No measured case was of a large ligand, or on Mo or a compound.", "For 42 random fragments and faces, a search twice as long from another seed differed by 0.010 eV a copy on average over 216 counts (4% of their mean change with coverage), and 0.24 at worst, where no atom of the slab had moved by over 0.8 Å. Where one had, it was 0.037 eV a copy on average over 69 counts (11% of their mean change with coverage), and 0.23 at worst.", "In 54 random cases with no spin in the narrower cells, VASP's r²SCAN+rVV10 gave the changes in a copy's mean energy with coverage within 0.011 eV of this program's on average (2.4% of their mean size), and 0.05 eV at worst."], "search": "At each count the learned potential PET-MAD began 48 to 112 relaxations, of ordered and random arrangements and of changes to the lowest. Another learned potential also ranked the lowest, with short anneals. DFT relaxed up to 4 of each count, and a lower one may exist.", "reaction": "NH3(g) → NH* + H2(g)", "how_to_read": "A further copy's energy is the mean for those added since the row before. Structures have z from the clean slab's highest atom. Distances between copies leave out H. Only the last listed copy vibrates, with everything else still, and it needn't be a typical one.", "clean_face_in_rev-vdW-DF2": {"sides_Å": [[10.74, 0.0], [0.0, 10.42]], "repeats_of_its_smallest_cell": 4, "work_function_eV": 4.28, "highest_atoms_Å": "N 3.90 6.23 -2.36; N 9.27 8.84 -2.36; N 3.90 1.02 -2.36; N 9.27 3.63 -2.36; N 3.04 3.61 -1.82; N 8.41 6.21 -1.82; N 3.04 8.82 -1.82; N 8.41 1.00 -1.82; Ta 4.98 2.63 -1.22; Ta 10.35 5.23 -1.22; Ta 4.98 7.84 -1.22; Ta 10.35 0.02 -1.22; Ta 1.49 2.60 -0.89; Ta 6.86 5.21 -0.89; Ta 1.49 7.81 -0.89; Ta 6.86 0.00 -0.89; N 1.63 5.80 -0.83; N 7.01 8.41 -0.83; N 1.64 0.59 -0.83; N 7.01 3.20 -0.83; Ta 3.73 5.24 -0.56; Ta 9.10 7.85 -0.56; Ta 3.73 0.03 -0.56; Ta 9.10 2.64 -0.56; N 10.74 3.59 0.00; N 5.37 6.20 0.00; N 10.74 8.80 0.00; N 5.37 0.99 0.00"}, "layers": [{"copies": 1, "per_nm²": 0.9, "each_further_copy_eV": {"rev-vdW-DF2": -1.63, "r²SCAN+rVV10": -1.71, "optB88-vdW": -1.73, "RPBE": -1.2, "range": "0.53 eV, 34% of their mean size (0.10 eV without RPBE)", "signs": "agree"}, "in_rev-vdW-DF2": {"copies_by_their_bonds": {"N to 3 Ta": 1}, "bonds_to_the_slab_Å": {"N–Ta": "2.10 to 2.34"}, "mean_bader_charge_e": -1.07, "work_function_eV": 4.1, "largest_move_of_a_slab_atom_Å": 0.15, "the_last_copy's_wavenumbers_cm-1": "179 291 561 750 811 3360", "structure_Å": "N 3.47 8.53 0.42; H 3.67 8.28 1.40"}}, {"copies": 4, "per_nm²": 3.6, "each_further_copy_eV": {"rev-vdW-DF2": -1.56, "r²SCAN+rVV10": -1.6, "optB88-vdW": -1.64, "RPBE": -1.12, "range": "0.52 eV, 35% of their mean size (0.08 eV without RPBE)", "signs": "agree"}, "mean_of_all_copies_eV": {"rev-vdW-DF2": -1.57, "r²SCAN+rVV10": -1.63, "optB88-vdW": -1.67, "RPBE": -1.14}, "in_rev-vdW-DF2": {"copies_by_their_bonds": {"N to 3 Ta": 4}, "bonds_to_the_slab_Å": {"N–Ta": "2.07 to 2.46"}, "to_the_nearest_other_copy_Å": "5.21", "mean_bader_charge_e": -1.06, "work_function_eV": 3.67, "largest_move_of_a_slab_atom_Å": 0.15, "the_last_copy's_wavenumbers_cm-1": "148 289 565 701 789 3373", "structure_Å": "N 3.33 8.54 0.48; H 3.48 8.27 1.46; N 8.70 5.93 0.47; H 8.85 5.67 1.46; N 3.33 3.33 0.48; H 3.47 3.07 1.46; N 8.70 0.72 0.47; H 8.85 0.46 1.46"}}, {"copies": 5, "per_nm²": 4.5, "each_further_copy_eV": {"rev-vdW-DF2": -0.27, "r²SCAN+rVV10": -0.45, "optB88-vdW": -0.33, "RPBE": 0.32, "range": "0.77 eV, 225% of their mean size (0.18 eV without RPBE)", "signs": "differ, but only by RPBE's"}, "mean_of_all_copies_eV": {"rev-vdW-DF2": -1.31, "r²SCAN+rVV10": -1.39, "optB88-vdW": -1.4, "RPBE": -0.85}, "in_rev-vdW-DF2": {"copies_by_their_bonds": {"N to 3 Ta": 3, "N to 2 Ta": 2}, "bonds_to_the_slab_Å": {"N–Ta": "1.98 to 2.68"}, "to_the_nearest_other_copy_Å": "2.72 to 4.78", "mean_bader_charge_e": -1.02, "work_function_eV": 3.85, "largest_move_of_a_slab_atom_Å": 0.25, "the_last_copy_is_bonded": "N to 3 Ta", "the_last_copy's_wavenumbers_cm-1": "153 322 585 645 748 3391", "structure_Å": "N 3.48 3.27 0.39; H 3.68 3.01 1.36; N 8.85 0.71 0.40; H 9.03 0.48 1.39; N 9.92 6.32 0.55; H 10.64 6.42 1.28; N 8.16 4.25 0.62; H 8.76 4.86 1.19; N 3.17 8.62 0.55; H 3.24 8.36 1.54"}}, {"copies": 8, "per_nm²": 7.1, "each_further_copy_eV": {"rev-vdW-DF2": 0.0, "r²SCAN+rVV10": -0.09, "optB88-vdW": -0.07, "RPBE": 0.61, "range": "0.70 eV, 364% of their mean size (0.09 eV without RPBE)", "signs": "differ, but only by RPBE's"}, "mean_of_all_copies_eV": {"rev-vdW-DF2": -0.82, "r²SCAN+rVV10": -0.9, "optB88-vdW": -0.9, "RPBE": -0.3}, "in_rev-vdW-DF2": {"copies_by_their_bonds": {"N to 2 Ta": 8}, "bonds_to_the_slab_Å": {"N–Ta": "2.00 to 2.10"}, "to_the_nearest_other_copy_Å": "2.73", "mean_bader_charge_e": -0.96, "work_function_eV": 4.6, "largest_move_of_a_slab_atom_Å": 0.23, "the_last_copy's_wavenumbers_cm-1": "302 489 591 644 782 3393", "structure_Å": "N 2.81 1.72 0.62; H 3.38 2.35 1.21; N 4.56 3.81 0.49; H 5.20 3.86 1.29; N 9.93 1.21 0.49; H 10.57 1.25 1.29; N 8.18 9.54 0.62; H 8.75 10.16 1.20; N 9.93 6.42 0.49; H 10.57 6.46 1.29; N 8.18 4.33 0.62; H 8.75 4.95 1.21; N 2.81 6.93 0.62; H 3.38 7.56 1.20; N 4.56 9.02 0.49; H 5.21 9.06 1.29"}}, {"copies": 9, "per_nm²": 8.0, "each_further_copy_eV": {"rev-vdW-DF2": 1.39, "r²SCAN+rVV10": 1.47, "optB88-vdW": 1.39, "RPBE": 1.93, "range": "0.54 eV, 35% of their mean size (0.08 eV without RPBE)", "signs": "agree"}, "mean_of_all_copies_eV": {"rev-vdW-DF2": -0.58, "r²SCAN+rVV10": -0.64, "optB88-vdW": -0.65, "RPBE": -0.05}, "in_rev-vdW-DF2": {"copies_by_their_bonds": {"N to 2 Ta": 8, "N to 1 N and 1 Ta": 1}, "bonds_to_the_slab_Å": {"N–N": "1.41", "N–Ta": "1.99 to 2.12"}, "to_the_nearest_other_copy_Å": "2.70 to 2.78", "mean_bader_charge_e": -0.9, "work_function_eV": 4.43, "largest_move_of_a_slab_atom_Å": 0.28, "the_last_copy_is_bonded": "N to 1 N and 1 Ta", "the_last_copy's_wavenumbers_cm-1": "258 414 551 739 1164 3306", "structure_Å": "N 4.60 9.02 0.50; H 5.29 9.11 1.26; N 8.15 9.54 0.63; H 8.73 10.18 1.19; N 4.58 3.79 0.50; H 5.24 3.82 1.28; N 2.79 1.74 0.62; H 3.37 2.36 1.20; N 9.92 1.21 0.49; H 10.57 1.21 1.27; N 8.21 4.36 0.60; H 8.77 4.98 1.19; N 2.96 6.89 0.58; H 3.49 7.51 1.21; N 9.98 6.49 0.49; H 10.54 6.42 1.34; N 1.13 8.96 0.91; H 0.90 8.47 1.79"}}, {"copies": 12, "per_nm²": 10.7, "mean_of_all_copies_eV": {"rev-vdW-DF2": -0.03, "r²SCAN+rVV10": -0.04, "optB88-vdW": -0.1, "RPBE": 0.44}, "in_rev-vdW-DF2": {"copies_by_their_bonds": {"N to 2 Ta": 5, "N to 1 N and 2 Ta": 2, "N to 1 N and 1 Ta": 2, "N to 3 Ta": 2, "N to 1 Ta": 1}, "bonds_to_the_slab_Å": {"N–N": "1.42 to 1.44", "N–Ta": "1.78 to 2.40"}, "to_the_nearest_other_copy_Å": "2.76 to 3.12", "mean_bader_charge_e": -0.79, "work_function_eV": 3.81, "largest_move_of_a_slab_atom_Å": 1.01, "the_last_copy_is_bonded": "N to 3 Ta", "the_last_copy's_wavenumbers_cm-1": "383 416 590 859 888 3354", "structure_Å": "N 5.32 0.00 0.87; H 5.45 0.27 1.86; N 0.87 8.66 1.10; H 0.57 7.89 1.72; N 4.48 3.64 0.59; H 5.11 3.60 1.39; N 1.39 3.84 0.78; H 1.26 3.40 1.70; N 8.23 9.57 0.56; H 8.86 10.19 1.07; N 3.15 5.88 2.01; H 3.01 6.13 2.98; N 8.21 3.66 1.13; H 8.66 3.86 2.03; N 6.27 6.31 1.02; H 6.20 7.17 1.57; N 9.34 6.17 0.52; H 9.77 6.00 1.43; N 10.16 1.20 0.50; H 10.79 1.06 1.30; N 2.79 1.46 0.67; H 3.31 2.06 1.32; N 3.54 8.33 0.27; H 3.64 8.10 1.27"}}, {"copies": 14, "per_nm²": 12.5, "mean_of_all_copies_eV": {"rev-vdW-DF2": 0.08, "r²SCAN+rVV10": 0.07, "optB88-vdW": 0.0, "RPBE": 0.56}, "in_rev-vdW-DF2": {"copies_by_their_bonds": {"N to 3 Ta": 6, "N to 1 N and 2 Ta": 4, "N to 1 Ta": 4}, "bonds_to_the_slab_Å": {"N–N": "1.39 to 1.43", "N–Ta": "1.79 to 2.43"}, "to_the_nearest_other_copy_Å": "2.69 to 2.87", "mean_bader_charge_e": -0.8, "work_function_eV": 3.74, "largest_move_of_a_slab_atom_Å": 1.27, "the_last_copy_is_bonded": "N to 3 Ta", "the_last_copy's_wavenumbers_cm-1": "337 497 649 705 765 3430", "structure_Å": "N 0.47 3.67 0.45; H 0.32 3.65 1.47; N 6.48 1.15 0.87; H 6.33 0.59 1.72; N 0.47 8.88 0.45; H 0.32 8.86 1.47; N 6.48 6.36 0.87; H 6.33 5.80 1.72; N 5.15 4.01 0.35; H 5.29 3.55 1.26; N -1.86 -0.01 0.45; H -1.80 -0.49 1.36; N 5.15 9.22 0.35; H 5.29 8.76 1.26; N 2.90 -0.22 1.73; H 2.49 -0.24 2.66; N 8.70 7.76 2.05; H 8.79 7.93 3.05; N 2.90 4.99 1.73; H 2.49 4.97 2.66; N 8.70 2.55 2.05; H 8.78 2.72 3.05; N 3.17 7.40 0.28; H 3.39 7.83 1.19; N 8.88 5.19 0.45; H 8.94 4.72 1.36; N 3.17 2.19 0.28; H 3.39 2.62 1.19"}}, {"copies": 16, "per_nm²": 14.3, "mean_of_all_copies_eV": {"rev-vdW-DF2": 0.36, "r²SCAN+rVV10": 0.37, "optB88-vdW": 0.28, "RPBE": 0.84}, "in_rev-vdW-DF2": {"copies_by_their_bonds": {"N to 3 Ta": 6, "N to 1 N and 2 Ta": 4, "N to 1 Ta": 4, "N to 1 N and 3 Ta": 1, "N to 1 N and 1 Ta": 1}, "bonds_to_the_slab_Å": {"N–N": "1.40 to 1.45", "N–Ta": "1.79 to 2.50"}, "to_the_nearest_other_copy_Å": "2.46 to 3.04", "mean_bader_charge_e": -0.77, "work_function_eV": 3.74, "largest_move_of_a_slab_atom_Å": 1.36, "the_last_copy_is_bonded": "N to 1 N and 1 Ta", "the_last_copy's_wavenumbers_cm-1": "350 446 627 702 1148 3262", "structure_Å": "N 0.32 3.65 0.49; H 0.17 3.61 1.50; N 8.60 2.61 2.11; H 8.63 2.82 3.10; N 3.41 0.19 2.22; H 3.38 0.26 3.23; N 3.05 2.77 0.44; H 3.12 2.36 1.38; N 8.22 7.95 2.11; H 7.99 8.21 3.06; N 6.41 1.20 0.89; H 6.28 0.61 1.73; N 3.21 8.12 0.48; H 3.34 7.59 1.36; N 8.72 5.23 0.55; H 8.76 4.73 1.45; N 0.69 6.05 -0.35; H 0.62 6.05 0.68; N 3.08 5.31 2.11; H 2.87 5.42 3.10; N 5.44 9.16 0.59; H 5.72 8.42 1.24; N 5.36 3.91 0.53; H 5.64 3.19 1.21; N 6.33 6.37 0.87; H 6.21 5.81 1.72; N 8.90 0.09 0.50; H 8.95 -0.44 1.38; N 1.38 10.14 0.07; H 1.05 10.51 0.98; N 10.98 8.04 1.08; H 10.90 8.80 1.77"}}, {"copies": 18, "per_nm²": 16.1, "mean_of_all_copies_eV": {"rev-vdW-DF2": 0.54, "r²SCAN+rVV10": 0.55, "optB88-vdW": 0.46, "RPBE": 1.02}, "in_rev-vdW-DF2": {"copies_by_their_bonds": {"N to 1 N and 2 Ta": 4, "N to 3 Ta": 4, "N to 1 Ta": 4, "N to 4 Ta": 2, "N to 1 N and 1 Ta": 2, "N to 2 Ta": 1, "N to 1 N and 3 Ta": 1}, "bonds_to_the_slab_Å": {"N–N": "1.40 to 1.45", "N–Ta": "1.78 to 2.71"}, "to_the_nearest_other_copy_Å": "2.46 to 3.03", "mean_bader_charge_e": -0.76, "work_function_eV": 3.95, "largest_move_of_a_slab_atom_Å": 1.48, "the_last_copy_is_bonded": "N to 1 N and 3 Ta", "the_last_copy's_wavenumbers_cm-1": "523 632 752 899 1223 3285", "structure_Å": "N 6.65 1.22 0.97; H 6.59 0.63 1.81; N 5.54 9.23 0.63; H 5.79 8.50 1.30; N 3.03 1.82 0.29; H 3.16 2.37 1.14; N 3.51 10.35 2.61; H 3.40 10.36 3.62; N 4.51 3.91 0.57; H 4.69 3.44 1.47; N 7.36 3.58 0.22; H 6.68 3.51 0.99; N 3.35 8.02 0.46; H 3.41 7.85 1.48; N 8.58 10.11 0.42; H 8.76 10.05 1.43; N 8.84 2.31 2.50; H 8.89 2.40 3.51; N 8.46 8.05 2.46; H 8.10 8.15 3.41; N 0.74 3.63 0.99; H 0.55 3.15 1.87; N -0.11 1.16 0.54; H 0.10 0.70 1.43; N 6.57 6.62 1.07; H 6.41 6.11 1.95; N 0.50 8.32 1.11; H 0.15 7.60 1.76; N 3.30 5.82 2.38; H 3.00 5.86 3.35; N 8.98 5.91 0.40; H 9.09 5.40 1.29; N 0.86 5.95 -0.15; H 0.87 5.60 0.82; N 1.86 9.99 -0.06; H 1.29 10.15 0.79"}}, {"copies": 19, "per_nm²": 17.0, "mean_of_all_copies_eV": {"rev-vdW-DF2": 0.65, "r²SCAN+rVV10": 0.66, "optB88-vdW": 0.57, "RPBE": 1.13}, "in_rev-vdW-DF2": {"copies_by_their_bonds": {"N to 1 N and 2 Ta": 5, "N to 3 Ta": 5, "N to 1 Ta": 4, "N to 1 N and 1 Ta": 2, "N to 2 Ta": 2, "N to 1 N and 3 Ta": 1}, "bonds_to_the_slab_Å": {"N–N": "1.39 to 1.49", "N–Ta": "1.78 to 2.70"}, "to_the_nearest_other_copy_Å": "2.37 to 3.04", "mean_bader_charge_e": -0.75, "work_function_eV": 4.15, "largest_move_of_a_slab_atom_Å": 1.64, "the_last_copy_is_bonded": "N to 1 N and 3 Ta", "the_last_copy's_wavenumbers_cm-1": "511 690 797 941 1226 3167", "structure_Å": "N 1.35 3.77 0.85; H 1.22 3.31 1.75; N 6.85 1.20 1.02; H 6.79 0.64 1.89; N 0.41 8.20 1.20; H 0.67 8.98 1.82; N 5.99 6.07 1.27; H 5.69 5.30 1.87; N 4.52 3.60 0.87; H 4.83 3.08 1.69; N -0.48 1.03 0.73; H -0.30 0.54 1.61; N 5.56 9.21 0.67; H 5.63 8.56 1.48; N 0.84 6.11 -0.28; H 0.82 6.02 0.75; N 3.50 0.03 2.70; H 3.48 0.02 3.71; N 8.56 7.94 2.80; H 8.51 8.21 3.78; N 3.04 5.73 2.41; H 2.85 6.05 3.35; N 9.15 3.11 2.45; H 9.18 3.29 3.45; N 3.39 8.15 0.55; H 3.52 7.58 1.40; N 9.00 5.72 0.54; H 9.15 5.16 1.39; N 3.11 1.70 0.19; H 3.20 2.23 1.06; N 8.48 9.66 0.36; H 8.59 10.24 1.19; N 1.90 10.05 0.07; H 1.34 10.32 0.89; N 7.29 3.57 0.16; H 6.65 3.47 0.96; N 7.29 7.52 -0.08; H 6.73 7.71 0.76"}}], "denser_layers": "The search stopped once further copies bound over 3.5 eV more weakly than a lone one on PET-MAD. Beyond 14 in the cell further copies bind over 3.5 eV more weakly than a lone one in rev-vdW-DF2, so those rows are forced packings. A real layer may saturate well before that, or take up more by rebuilding the face further.", "unevenness": "In rev-vdW-DF2 these counts lie above patches of a thinner and a denser layer: 12 (1.05 eV a cell), 16 (0.38 eV a cell). Either the copies gather into islands, or the denser layer rebuilds the face, or the cell or the search missed a lower arrangement.", "whether_the_methods_agree_on_further_copies": {"margin_eV": 0.05, "on_each_member's_sign": {"agree": 3, "disagree": 2}, "on_each_pair's_order": {"agree": 10, "disagree": 0}}, "doubts": ["Some of these results are doubtful; see the notes after them."], "notes_on_the_results": {"doubts": ["With 9, 16, 18, 19 in the cell, the vibrating copy is bonded to a light atom of the slab, which is held still. By the reduced mass that can put the bond's stretch a quarter or more too low.", "With 12, 14, 16, 18, 19 in the cell, atoms of the slab move by up to 1.6 Å, which the listed structures don't show. So those energies include a lifting of atoms or a rebuilding of the face, which wasn't searched for itself. They can lie several eV a cell above the lowest, so no further copy's energy is listed between such a row and the next."]}, "run_times": ["a search for a fragment's layers with the learned potential PET-MAD (136 atoms): 5,593 s on 16 vCPUs (Intel Xeon).", "anneals by molecular dynamics, and relaxations with a learned potential, and not DFT, 10 runs (98 to 134 atoms): 94 to 153 s each on one shared H100.", "relaxations with a learned potential, and not DFT, 10 runs (98 to 134 atoms): 1 to 2 s each on one shared H100.", "rev-vdW-DF2 relaxation of a slab in our DFT code, 33 runs (96 to 134 atoms): 72 to 1,177 s each on 16 vCPUs (AMD EPYC, Intel Xeon).", "rev-vdW-DF2 single point on a slab in our DFT code, with a search for lower electronic states, 12 runs (96 to 134 atoms): 51 to 2,411 s each on 16 vCPUs (AMD EPYC, Intel Xeon).", "r²SCAN+rVV10 single point on a slab in our DFT code, with a search for lower electronic states, 11 runs (96 to 134 atoms): 258 to 1,079 s each on 16 vCPUs (AMD EPYC, Intel Xeon).", "optB88-vdW single point on a slab in our DFT code, with a search for lower electronic states, 11 runs (96 to 134 atoms): 78 to 292 s each on 16 vCPUs (AMD EPYC, Intel Xeon).", "RPBE single point on a slab in our DFT code, with a search for lower electronic states, 11 runs (96 to 134 atoms): 73 to 203 s each on 16 vCPUs (AMD EPYC, Intel Xeon).", "rev-vdW-DF2 force constants of an adsorbate by finite differences in our DFT code, 10 runs (98 to 134 atoms): 273 to 1,313 s each on 16 vCPUs (AMD EPYC, Intel Xeon)."]}